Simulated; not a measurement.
{"formula": "TaMnRu2", "space_group": "P4/mmm", "property": "optical response and colour of a metal", "method": {"name": "r²SCAN", "program": "dft", "known_error": "In our tests on 21 metals, its reflectance near 633 nm missed the measured one by 4 percentage points in the median, but by 19 to 28 in copper, TiN and AuAl₂, and in an earlier test by 38 in VN."}, "notes": ["The spectrum is that of independent particles, without local fields or spin–orbit coupling. The free electrons' damping isn't calculated, but taken as 0.1 eV. The transitions between bands are smeared by 0.1 eV, and their lifetimes, which would smooth peaks and dips, are left out.", "A reflectance is a flat surface's at normal incidence, and the colour is that of its mirror reflection in daylight. They and ε are means over polarisations. The film is free-standing and has that mean ε, and the sunlight is AM1.5G. The sphere is far smaller than the wavelength, and a value for a range is a mean over photon energy.", "These are the figures of the magnetic order that is given, and can change much with that order. The plasma energy and colour can be far off if the moments are false.", "The lowest plasmon is taken as the first energy at which ε₁ rises through zero with an ε₂ under 2, or under 5 if that zero is sharp. The strongest peak of energy loss can lie far higher. Over 8 eV ε₁ often grazes zero, so the plasmon can be many eV wide, and another zero could have counted. Its energy hasn't been tested against measurement.", "The remaining notes are on the crystal's structure and ground state.", "r²SCAN can give a metal moments that are too large, or that the real one lacks, and can choose the wrong order."], "structure": {"cell": {"a": 4.308, "c": 3.163}, "sites": [["Ta", "1a", 0, 0, 0], ["Mn", "1c", 0.5, 0.5, 0], ["Ru", "2e", 0, 0.5, 0.5]], "relaxed_in": "r²SCAN", "starting_structure": "a calculated one from the Open Quantum Materials Database"}, "values": {"unscreened_plasma_energy_of_free_electrons_eV": 4.19, "least_unscreened_plasma_energy_over_polarisations_eV": 4.13, "polarisation_of_plasmon_and_onset": "none, as they are those of the mean ε", "lowest_plasmon_eV": 16.28, "interband_onset_eV": null, "reflectance_percent": {"450 nm": 61, "550 nm": 56, "633 nm": 53, "650 nm": 53}, "permittivity_at_633_nm": {"ε1": 19, "ε2": 26}, "interband_ε2": {"0.5 eV": 43, "0.75 eV": 38, "1 eV": 23, "1.25 eV": 23, "1.5 eV": 22, "2 eV": 26, "3 eV": 31, "5 eV": 15}, "colour_CIELAB": {"L*": 79, "a*": 0, "b*": -4, "C*": 4}, "sunlight_absorbed_by_an_opaque_piece_percent": 44, "daylight_through_a_10_nm_film_percent": 13, "width_of_hyperbolic_range_eV": 0.0, "absorption_of_a_small_sphere_in_water_um2_per_um3": {"400 to 700 nm": 6.5, "700 to 1350 nm": 4.0}, "mean_interband_ε2_from_800_to_2500_nm": 29}, "ground_state": {"method": "r²SCAN", "program": "dft", "energy_above_hull_meV_per_atom": 0, "magnetic_order": "ferromagnetic"}, "notes_on_the_results": {"notes": ["The free electrons' plasma energy is 4.19 eV (4.1 across c and 4.3 along c). The mean ε₁ first rises through zero at 0.90 eV, but with an ε₂ of 28 that is too damped to count as a plasmon. The lowest zero that is sharp, or has little loss, is the plasmon at 16.28 eV.", "Up to 8 eV, the mean ε₂ of the transitions between bands has local peaks of 45 at 0.6 eV and 37 at 2.7 eV. It is already over 1 at 0.3 eV, the lowest energy that is looked at, so no onset is given. A clear window, in which it stays under 1 just above the plasmon, is looked for only where the plasmon lies under 5 eV.", "The absorption of a small sphere of it in water has no strong, clear peak between 0.5 and 5 eV, but rises to 34 μm² per μm³ by 5 eV. The sphere's plasmon needs ε₁ near −3.5 and a small ε₂.", "From 2.89 eV to 3.24 eV, ε₁ is negative for one polarisation and positive for another, and that is the widest of several such stretches. But to count as hyperbolic it has to be larger in size than ε₂ in both, and no such range is 0.05 eV wide. Within that stretch it comes nearest at 3.18 eV, where ε is −1.9 + 28i across c and 2.5 + 33i along c."]}, "run_times": {"this_property": ["r²SCAN single point with independent-particle optics (4 atoms, 3,584 k-points, 896-point k-mesh for the optics, 72 bands, k·p interpolation between the k-points, spin-polarised): 91 s on 4 vCPUs (AMD EPYC)."]}}